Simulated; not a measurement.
{"formula": "Mn3Co8Si5", "space_group": "Pm-3m", "property": "orbital make-up of the electronic states", "method": {"name": "r²SCAN, with Löwdin's projections of the states", "program": "our DFT code", "known_error": "In our tests on 61 crystals, our DFT code and VASP agreed within 0.05 eV on a centre and 1 point on a share nine times in ten, but another choice of orbitals often changes a share by 10 to 60% of itself, and typically moves a centre by 0.1 eV, or by 0.3 for an early metal's d and 0.7 for a metal's p."}, "notes": ["Our DFT code projects the states on free atoms' orbitals, made orthogonal by Löwdin's method, and our own script averages over energy, so counts and shares are approximate.", "A shell's centre is the mean energy of the middle 80% of its filled states, over all its element's atoms, and its marks are the means around their 10% and 90% points. Its count includes its share of the bonds, so a formally empty shell has one too.", "Energies are from the Fermi level, and states are counted down to −12 eV, or −17 for Si 3p. A shell may have gaps between its marks, so its centre is a mean and needn't be a level. Weight in a distant band can pull a mark far out, and the centre too.", "Densities of states are of both spins, and are converged to about 5%, except beside narrow peaks and in dips. Those at the Fermi level are averaged over about 0.1 eV, so beside a steep edge they take in its tail.", "The rest of the states lies in shells that aren't named, such as most elements' outer s, or in no orbital, as between the atoms. Most metals' empty p shells aren't projected on, so their neighbours' counts and shares take in part of that weight.", "The remaining notes are on the crystal's structure and ground state.", "r²SCAN puts the magnetic metals Cr, Fe and Co too low in energy beside many of their compounds, so one that has been made can seem unstable, most of all where that element is among its competing phases.", "r²SCAN can give a metal moments that are too large, or that the real one lacks, and can choose the wrong order."], "values": {"filled_shells": {"Mn 3d": {"electrons_per_atom": 5.8, "centre_eV": -2.67, "lower_mark_eV": -5.1, "upper_mark_eV": -1.0}, "Co 3d": {"electrons_per_atom": 8.0, "centre_eV": -2.4, "lower_mark_eV": -4.8, "upper_mark_eV": -1.0}, "Si 3p": {"electrons_per_atom": 3.1, "centre_eV": -5.1, "lower_mark_eV": -8.3, "upper_mark_eV": -1.9}}, "states_at_the_fermi_level_per_eV_per_atom": 0.19, "mean_states_per_eV_per_atom_in_ranges_from_the_fermi_level": {"−1.5 to 0 eV": 0.88, "−0.3 to 0 eV": 0.2, "0 to 0.3 eV": 0.21, "0 to 1.5 eV": 0.38}, "shares_at_the_fermi_level_percent": {"Co 3d": 43, "Si 3p": 23, "Mn 3d": 21, "the rest": 13}, "states_at_the_fermi_level_per_eV_per_atom_of_its_element": {"Mn 3d": 0.21, "Co 3d": 0.16, "Si 3p": 0.14}}, "structure": {"cell": {"a": 5.571}, "sites": [["Mn", "3c", 0, 0.5, 0.5], ["Co", "8g", 0.2446, 0.2446, 0.2446], ["Si", "1a", 0, 0, 0], ["Si", "1b", 0.5, 0.5, 0.5], ["Si", "3d", 0.5, 0, 0]], "relaxed_in": "r²SCAN", "starting_structure": "a calculated one, made by putting other elements into a structure from the Materials Project or the Crystallography Open Database and relaxing it with the learned potential PET-OMat"}, "ground_state": {"method": "r²SCAN", "program": "our DFT code", "energy_above_hull_meV_per_atom": 5, "magnetic_order": "ferromagnetic"}, "notes_on_the_results": {"notes": ["Within 1.5 eV of the Fermi level the density of states, per eV and atom and averaged over about 0.1 eV, is highest (2.50) at the lower end of that range. Within 1.5 eV of the Fermi level it is lowest (0.15) at +0.95 eV."]}, "run_times": {"this_property": ["Our DFT code, r²SCAN single point with density of states (16 atoms, 7×7×7 k-mesh, 12×12×12 k-mesh for the density of states, spin-polarised): 25 s on 16 vCPUs (AMD EPYC)."]}}